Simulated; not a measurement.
{"formula": "HgCd3Cl8", "space_group": "R-3m", "property": "point defect", "of": {"defect": "In on Cd's site"}, "method": {"name": "r²SCAN+rVV10 supercell at one k-point, searched from several starting structures in PBEsol, corrected for its size, and set against HSE06's band edges", "program": "VASP 6.6.1, with our DFT code for the band edges and the permittivity, and pydefect 0.10.1 for the correction"}, "notes": ["Charges from +1 to −1 were calculated, in a supercell of 48 atoms whose images lie 10.6 Å apart. There, at one mean-value k-point, away from Γ, VASP relaxed eleven defect structures with PBEsol, and then, with r²SCAN+rVV10, the best at each charge that the defect held. A relaxation stops, often at its first step in the second functional, once it is predicted to gain under 4 meV more in the first or 8 meV in the second, and that gain is counted. One that runs out of steps may have up to 50 meV left. The size correction (after Kumagai and Oba) uses a static permittivity of 4.0 to 8.5 by axis.", "The remaining notes are on the crystal's structure and ground state.", "The gap of a halide in r²SCAN+rVV10 is typically 25 to 35% too narrow, by our tests."], "caution": "Some of these results are doubtful; see the notes after them.", "structure": {"cell": {"a": 7.7, "c": 17.432}, "sites": [["Hg", "3a", 0, 0, 0], ["Cd", "9e", 0.5, 0, 0], ["Cl", "6c", 0, 0, 0.2511], ["Cl", "18h", 0.1641, 0.8359, 0.5838]], "relaxed_in": "r²SCAN+rVV10", "starting_structure": "a calculated one from the Alexandria database"}, "values": {"host_band_gap_eV": 3.78, "stable_charges": [1, 0], "further_charges_may_be_stable": true, "transition_levels": [{"charges": "+1/0", "above_valence_band_eV": null, "below_conduction_band_eV": null}], "formation_energy_with_fermi_level_at_valence_band_top_eV": {"+1": -1.79, "0": null, "-1": 4.86}, "formation_energy_with_fermi_level_in_mid_gap_eV": 0.1, "growth_for_these_energies": {"chemical_potentials_from_elements_at_0_K_eV": {"In": -2.67, "Cd": -2.17}, "in_equilibrium_with": ["the phases into which the crystal would decompose, in its place", "solid CdCl₂ from the Materials Project", "solid HgCl₂ from the Materials Project", "solid HgCl from the Materials Project", "solid InCl₃ (structure by analogy)"]}, "unpaired_electrons": {"+1": 0, "0": 1}}, "ground_state": {"method": "r²SCAN+rVV10", "program": "our DFT code", "energy_above_hull_meV_per_atom": 8, "magnetic_order": "none"}, "notes_on_the_results": {"notes": ["Aligned by the mean electrostatic potential, HSE06's valence-band top lies 0.55 eV below r²SCAN+rVV10's, and its conduction-band bottom 0.35 eV above r²SCAN+rVV10's, whose gap is 2.88 eV with the supercell's settings. These values leave out spin–orbit coupling, which narrows the ground state's gap by 0.04 eV. Unless it is said below, a deep level stays put while those edges move, so its depth changes by that edge's shift.", "It isn't known whether the defect can turn negative.", "At a charge of +1, it has 6 Cl at 2.53 Å, where Cd had 6 Cl at 2.64 Å. At a charge of 0 the defect has the localised electron. 50% of its orbital is on one Hg, with 41% in all on five Cl nearby. The Hg's 6 bonds to Cl, of 2.63 to 2.78 Å, lengthen by between 0.19 and 0.26 Å.", "At a charge of −1 it or the atoms near it can rearrange, but the best such structure that was found misses being stable by 0.16 eV where it comes nearest: it has 6 Cl at 3.02 Å, where Cd had 6 Cl at 2.64 Å.", "By these energies the crystal can't form from Cl₂ at 1000 K and 1 bar (−1.20 eV for Cl), so, of the growths that its competing phases allow, the one that needs the least of that gas is taken, whether or not it is the best. These energies put the crystal 8 meV per atom above its competing phases of other formulas, which is within the functional's error, so it is taken as level with them, which narrows the chemical potentials' range or fixes them.", "The following capture's numbers are only for information, and aren't settled, since the energy of one of its two charges isn't. At a charge of 0 the defect can capture a hole from the valence-band top, which frees 2.71 eV. The atoms then move, by 3.7 amu^½ Å in mass-weighted distance, and give 1.11 eV to phonons, so the emission peaks at 1.60 eV. Of that relaxation, 0.27 eV is the correction for the cell's size, mostly for the ions' polarisation beyond it. The motion and its forces are only those within the cell. By the forces that set off that motion, the phonons' mean energy is 21 meV, and so the Huang–Rhys factor is 52. That makes the band 0.36 eV wide at half its height in the cold, and 0.58 eV at 300 K. The two states' parabolas cross 0.57 eV up, which is the classical barrier to capture without light. Any error in HSE06's gap passes into these energies.", "At a charge of 0 the electron is loosely trapped. In our tests such ones came out up to 1.1 eV deeper than in HSE06, so that charge's energy and levels aren't settled.", "These numbers aren't settled, and are only for information. With the Fermi level at the valence-band top, the formation energy came out at 0.92 eV at a charge of 0. A localised carrier's energy is from an orbital of the distorted cell without it, and moves with its band edge from r²SCAN to HSE06. Counted from the valence-band top, the runs put the level (+1/0) at 2.71 eV.", "With the Fermi level less than 1.79 eV above the valence-band top its energy is below zero, so it would form until it had pushed the Fermi level back.", "Only the nearest neighbours are listed, so longer bonds may be left out. HSE06 often makes so wide a gap too narrow, by a few tenths of an eV or, in the widest, by over 2 eV, so levels may lie further from one edge or both than is given, and one just inside the true gap may be missed. The edges' error also passes into the formation energies of charged states, and of those with a shallow or localised carrier."], "on_the_method": {"known_error": "Twenty donors' levels were 0.15 eV from measured ones on average, but the seven deeper than 0.1 eV were 0.4 off and the worst 1.4; formation energies were 0.5 eV off for Schottky and Frenkel pairs, nearly all in halides, and a like calculation of neutral oxygen vacancies was 0.8 eV off."}}, "run_times": {"this_property": ["Our DFT code, r²SCAN single point, 2 runs (12 atoms): 9 s (50 k-points) and 17 s (5×5×5 k-mesh) on 4 vCPUs (Intel Xeon).", "Our DFT code, r²SCAN single point with band energies, 3 runs (12 atoms): from 5 s (50 k-points, bands at 4 k-points) to 10 s (50 k-points, bands at 49 k-points) on 4 vCPUs, summing to 23 s.", "Our DFT code, HSE06 single point with band energies (12 atoms, 50 k-points, bands at 1 k-point): 35 s on 16 vCPUs (AMD EPYC).", "Our DFT code, r²SCAN DFPT Γ-point phonons, permittivity and Born charges with their ground state (12 atoms, 4×4×4 k-mesh, further k-points of its own for the field's response): 29 s on 16 vCPUs (AMD EPYC).", "pydefect, finite-size charge corrections, 16 runs: 2 to 5 s each on 4 vCPUs, summing to 38 s.", "Its runs, timed or not, include those on the perfect crystal, and any on an element, but not those behind its hull of competing phases."]}}